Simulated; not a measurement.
{"formula": "Ni(O2)2F2", "space_group": "Pca2_1", "property": "surface energy and band edges", "of": {"face": "(1 1 0)", "termination": "O, with O at 0.15 Å and O at 0.25 Å beneath it as cut"}, "method": {"name": "r²SCAN+rVV10 on a slab, with HSE06 for the band edges that are marked so", "program": "dft", "known_error": "Magnets with a gap are untested, and on ten faces of other crystals ionisation energies were on average 0.8 eV too low in r²SCAN and 0.4 eV off in HSE06, and up to 1.7 and 1.1 too low."}, "notes": ["The slab was started in the crystal's magnetic order, and no other was tried at the face.", "Layers, chains or molecules can stay where the learned potential left them, with forces under the limit, so the outer atoms' moves are unsure.", "The moments are sizes, for each element's outermost atoms, however deep those lie. Each is within a sphere whose radius is about 0.4 of its atom's shortest bond, so a change in that bond at the face changes the value by that alone.", "The cut breaks no bond between nearest neighbours.", "The slab's atoms weren't shaken in DFT, so any distortion that orders the orbitals at the face may have been missed. In our tests with a U on six faces whose ions have a choice of orbitals, shaking lowered two surface energies, by 12 and 23%.", "The slab is bare and stoichiometric. A learned potential (PET-OMat) chose its cut and starting positions, from which r²SCAN+rVV10 relaxed it, with its middle held. A reconstruction may have been missed.", "The remaining notes are on the crystal's structure and ground state.", "Without a U, the gap in r²SCAN+rVV10 of a compound with moments on an open d shell can be several times too narrow.", "r²SCAN+rVV10 can choose the wrong magnetic order, or give one to a crystal that really has none."], "caution": "Some of these results are doubtful; see the notes after them.", "values": {"surface_energy_J_per_m2": 0.091, "ionisation_energy_eV": 7.21, "electron_affinity_eV": 5.66, "ionisation_energy_hse06_eV": 8.25, "electron_affinity_hse06_eV": 5.13, "gap_at_face_eV": 1.56, "tensile_surface_stress_averaged_over_directions_N_per_m": 0.1, "outer_atoms_move_out_from_slab_middle_A": {"O": 0.01}, "moment_within_spheres_of_topmost_atoms_μB": {"O": 0.48, "Ni": 1.4}, "their_moment_within_spheres_in_the_crystal_μB": {"O": 0.47, "Ni": 1.39}}, "structure": {"cell": {"a": 14.265, "b": 4.8, "c": 5.22}, "sites": [["Ni", "4a", 0.205, 0.3173, 0], ["O", "4a", 0.0512, 0.4846, 0.3078], ["O", "4a", 0.1098, 0.5766, 0.1616], ["O", "4a", 0.095, 1.0738, 0.8875], ["O", "4a", 0.081, 1.0071, 0.6669], ["F", "4a", 0.207, 0.0994, 0.3037], ["F", "4a", 0.1981, 0.5219, 0.6872]], "relaxed_in": "r²SCAN+rVV10", "starting_structure": "a calculated one from the Alexandria database", "slab": {"atoms": 280, "thickness_A": 22.7, "surface_cell": {"a": 5.22, "b": 30.1, "gamma": 90.0}}}, "ground_state": {"method": "r²SCAN+rVV10", "program": "dft", "energy_above_hull_meV_per_atom": 130, "magnetic_order": "antiferromagnetic"}, "notes_on_the_results": {"notes": ["Relaxing moves O atoms by up to 1.4 Å, so the values are of a face that has rearranged, and may no longer end as it was cut.", "The remaining notes are on the crystal's structure and ground state.", "The crystal's relaxation moved far from the starting structure."]}, "run_times": {"this_property": ["The learned potential PET-OMat, first guess at the structure, which DFT may not use (56 atoms): 24 s on 4 vCPUs (AMD EPYC).", "The learned potential PET-OMat, screening and relaxations of candidate slabs, 5 runs: from 7 s (at most 96 atoms) to 17 min (at most 200 atoms, 6 faces) on 16 vCPUs (Intel Xeon), summing to 37 min.", "r²SCAN+rVV10 relaxation in a fixed cell, 5 runs (spin-polarised, cell with vacuum): from 2.0 min (112 atoms, 8 k-points, 2 steps) to 14 min (168 atoms, 4 k-points, 16 steps) on 16 vCPUs (Intel Xeon), summing to 33 min.", "r²SCAN+rVV10 relaxation in a fixed cell (280 atoms, 4 k-points, spin-polarised, cell with vacuum, 7 steps): 10 min on 32 vCPUs (Intel Xeon).", "r²SCAN+rVV10 single point, 12 runs (spin-polarised): from 37 s (56 atoms, 6 k-points, cell with vacuum) to 10 min (280 atoms, 4 k-points, cell with vacuum) on 16 vCPUs (Intel Xeon), summing to 33 min.", "r²SCAN+rVV10 single point with band energies, 4 runs (spin-polarised): from 41 s (56 atoms, 18 k-points, bands at 1 k-point) to 35 min (280 atoms, 4 k-points, bands at 13 k-points, cell with vacuum) on 16 vCPUs (Intel Xeon), summing to 54 min.", "HSE06 single point with band energies (56 atoms, 8 k-points, bands at 1 k-point, spin-polarised): 2.6 min on 32 vCPUs (Intel Xeon).", "HSE06 single point, 2 runs (spin-polarised, cell with vacuum): 4.3 min (56 atoms, 6 k-points) and 7.9 min (112 atoms, 3 k-points) on 16 vCPUs (Intel Xeon).", "HSE06 single point (168 atoms, 3 k-points, spin-polarised, cell with vacuum): 22 min on 32 vCPUs (Intel Xeon).", "Together these used 64 vCPU-hours.", "These runs were for 3 cuts of its faces together."]}}